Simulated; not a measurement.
{"formula": "K4NaMg3F12", "space_group": "Im-3m", "property": "plasma frequency and Fermi velocity", "method": {"name": "r²SCAN", "program": "The DFT code and BoltzTraP2 26.3.1", "known_error": "In our tests on 28 metals, its plasma frequencies missed the measured ones by 13% in the median and were mostly too high, most of all in the magnets Fe and FeSn, at 1.7 and 2.6 times the measured."}, "notes": ["BoltzTraP2 interpolated the bands from 84 irreducible k-points. The sums over the Fermi surface are at 300 K, without spin–orbit coupling. The plasma frequency is Drude's, unscreened. All electrons are taken to have one mean free path λ, which isn't calculated. Correlations that make electrons heavier are left out.", "These are the figures of the magnetic order that is given, and can change much with that order.", "The remaining notes are on the crystal's structure and ground state.", "Without a U, r²SCAN can turn an insulating oxide or halide with moments into a metal.", "r²SCAN can give a metal moments that are too large, or that the real one lacks, and can choose the wrong order."], "caution": "The crystal's structure or ground state is in some doubt; see the notes after the results.", "values": {"plasma_frequency_eV": 0.94, "rms_fermi_velocity_1e5_m_per_s": 0.89, "resistivity_times_mean_free_path_1e-16_ohm_m2": 51.3, "spin_polarisation_of_current_percent": -100}, "structure": {"cell": {"a": 8.124}, "sites": [["K", "8c", 0.25, 0.25, 0.25], ["Na", "2a", 0, 0, 0], ["Mg", "6b", 0, 0.5, 0.5], ["F", "12d", 0.25, 0, 0.5], ["F", "12e", 0.2658, 0, 0]], "relaxed_in": "r²SCAN", "starting_structure": "a calculated one from the Alexandria database"}, "ground_state": {"method": "r²SCAN", "program": "dft", "energy_above_hull_meV_per_atom": 40, "magnetic_order": "ferromagnetic", "kind_of_order_is_decided_in_this_method": false}, "notes_on_the_results": {"notes": ["The mean plasma frequency is 0.02 eV for the majority spin and 0.94 eV for the minority spin, which add in squares. In these sums the two spins have 0.00 and 0.57 states per eV and atom. With one relaxation time, the current's spin polarisation is 100%, in favour of the minority spin.", "The remaining notes are on the crystal's structure and ground state.", "The magnetic order is undecided, since the lowest states are too close to rank with confidence.", "The ground state's Fermi level lies less than 0.1 eV below a gap of about 8.1 eV, with 1 hole between them for every 20 atoms. A functional without exact exchange, or a high symmetry, can spread out a carrier that the real crystal traps."]}, "run_times": {"this_property": ["r²SCAN single point with band energies, 5 runs (20 atoms, 7×7×7 k-mesh, spin-polarised): from 11 s (bands at 20 k-points) to 77 s (bands at 320 k-points) on 16 vCPUs (Intel Xeon), summing to 3.4 min.", "BoltzTraP2, band interpolation and Boltzmann transport, 3 runs (20 atoms, 23 bands): from 6 s (84 irreducible k-points) to 8 s (47 irreducible k-points) on 4 vCPUs (AMD EPYC), summing to 21 s.", "Together these used 56 vCPU-minutes."]}}